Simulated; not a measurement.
{"formula": "Li2HfF6", "space_group": "P-31m", "property": "orbital make-up of the electronic states", "method": {"name": "r²SCAN, with Löwdin's projections of the states", "program": "our DFT code", "known_error": "In our tests on 61 crystals, our DFT code and VASP agreed within 0.05 eV on a centre and 1 point on a share nine times in ten, but another choice of orbitals often changes a share by 10 to 60% of itself, and typically moves a centre by 0.1 eV, or by 0.3 for an early metal's d and 0.7 for a metal's p."}, "notes": ["Our DFT code projects the states on free atoms' orbitals, made orthogonal by Löwdin's method, and our own script averages over energy, so counts and shares are approximate.", "A shell's centre is the mean energy of the middle 80% of its filled states, over all its element's atoms, and its marks are the means around their 10% and 90% points. Its count includes its share of the bonds, so a formally empty shell has one too.", "What a shell has below the lowest energy that is counted, as in the 2s bands of N, O and F, is left out, so its count can be short.", "Energies are from the valence-band top, and states are counted down to −12 eV. A shell may have gaps between its marks, so its centre is a mean and needn't be a level. Weight in a distant band can pull a mark far out, and the centre too.", "The shares of the highest filled and the lowest empty state are means over any states that are degenerate with them. Those within 0.3 eV can differ, since a flatter band nearby can outweigh that state.", "The rest of the states lies in shells that aren't named, such as most elements' outer s, or in no orbital, as between the atoms. Most metals' empty p shells aren't projected on, so their neighbours' counts and shares take in part of that weight.", "These states are calculated without spin–orbit coupling, which would split Hf 5d.", "The remaining notes are on the crystal's structure and ground state.", "The gap of a halide in r²SCAN is typically 25 to 35% too narrow, by our tests."], "caution": "The crystal's structure or ground state is in some doubt; see the notes after the results.", "values": {"filled_shells": {"Hf 5d": {"electrons_per_atom": 1.4, "centre_eV": -2.31, "lower_mark_eV": -3.0, "upper_mark_eV": -1.1}, "F 2p": {"electrons_per_atom": 5.6, "centre_eV": -1.24, "lower_mark_eV": -2.8, "upper_mark_eV": -0.2}}, "shares_within_0.3_eV_of_the_valence_band_top_percent": {"F 2p": 99, "the rest": 1}, "shares_within_0.3_eV_of_the_conduction_band_bottom_percent": {"Hf 5d": 82, "F 2p": 14, "the rest": 4}, "shares_of_the_highest_filled_state_percent": {"F 2p": 99, "the rest": 1}, "shares_of_the_lowest_empty_state_percent": {"Hf 5d": 82, "F 2p": 13, "the rest": 4}}, "structure": {"cell": {"a": 4.942, "c": 4.62}, "sites": [["Li", "2c", "1/3", "2/3", 0], ["Hf", "1b", 0, 0, 0.5], ["F", "6k", 0.3293, 0, 0.2442]], "relaxed_in": "r²SCAN", "starting_structure": "a measured one from the Crystallography Open Database"}, "ground_state": {"method": "r²SCAN", "program": "our DFT code", "energy_above_hull_meV_per_atom": 0, "magnetic_order": "none"}, "notes_on_the_results": {"notes": ["The remaining notes are on the crystal's structure and ground state.", "Learned potentials relaxed some other structures of this formula and put them higher, and DFT didn't calculate them, so one may still be lower."]}, "run_times": {"this_property": ["Our DFT code, r²SCAN single point with density of states (9 atoms, 6×6×6 k-mesh, 2,028-point k-mesh for the density of states): 7 s on 16 vCPUs (AMD EPYC)."]}}